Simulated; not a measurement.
{"film": "amorphous In–Ga–Zn oxide (In:Ga:Zn = 1:3:6)", "defect": "one H in an oxygen vacancy", "method": "Plane-wave PAW DFT in VASP 6.6.1, with the potentials In_d, Ga_d_GW, Zn, O and H, at 450 eV, in a periodic amorphous cell of about 72 metal atoms, made self-consistent at the one k-point (¼, ¼, ¼). Each run begins with a rough one in PBEsol, which in a charged cell gives a BRMIX warning, as it starts from neutral atoms. Every run is a single point at a structure that r²SCAN relaxed in our DFT code, in a cell that a learned potential had quenched. A defect's structure is a minimum from a search about one site. It needn't be the lowest there, nor its charge the stable one. The cell has one defect for about 100 O, and a uniform background cancels any charge. Its O are matched to the perfect film's by the least movement, which also names any vacant site, and a distance from the defect is from the nearest of that site and its H. r²SCAN and LAK are meta-GGAs, and HSE06 is a screened hybrid. A shift is a core electron's binding energy, as XPS sees it, less its element's mean in the perfect cell. An initial-state shift has no hole, and is that of the depth of r²SCAN's 1s level, for the metals too. A shift with the hole comes from the cost in total energy of taking an electron from one atom's O 1s, In 3d, Ga 2p or Zn 2p shell and out of the cell, while the valence electrons relax, without spin, and the atoms and the other core electrons are held. That cost less the 1s level's depth is set against its mean over eight O, or two atoms of that metal, drawn at random from the perfect cell, and the difference is added to the initial-state shift. A defect's cell is aligned with the perfect one on the levels of the half of the atoms that lie furthest from the defect. The atoms described are any hydroxyl's O, the nearest metal to any H on metal and, where electrons are trapped, the nearby metal or pair of metals whose spheres gain most s electrons in r²SCAN. Beside an H, those must also match the metals that hold the electrons in our DFT code. If that leaves no O or no metal, the most changed one is added, which is that within 4 Å whose 1s level the defect moves most, up or down. In, Ga and Zn count as bonded to O within 2.65, 2.35 and 2.5 Å, and to H within 2.45, 2.2 and 2.25, and H to O within 1.3.", "film's_making": "The film is modelled by 8 cubic, periodic and stoichiometric cells of 154 atoms, with no surface and no hydrogen of their own. A learned potential cooled each from a melt, at 10 K/ps from 1,900 to 700 K, at no pressure. r²SCAN relaxed the cells to zero pressure, though a cube keeps a shear stress of about 1 GPa, and aged them: it put a vacancy (neutral, and +2) or a proton at each O, or a hydride beside each metal atom, relaxed, undid that and relaxed again, and kept any form that was over 0.04 eV lower with no O–O or metal–metal bond. A wider search can still find lower ones. A sputtered or ALD film isn't made so, and its structure may differ.", "known_errors": "An initial-state shift can have the wrong sign beside a defect: in our first 450 or so defects, r²SCAN's hole added 0.4 to 1.0 eV at a hydroxyl, and took 0.3 to 1.0 eV from a metal with trapped electrons, 0.2 ± 0.1 from a hydride's metal and 0.1 ± 0.2 from an O beside a vacancy. Beside a charged defect that was alone, with no free carriers, the shifts would be roughly 0.2 eV higher for each positive charge and lower for each negative one, which can be 100% of them, and that isn't added. The few drawn atoms leave the zero of the shifts with a hole unsure by about 0.04 eV, or 8% of a shift of 0.5 eV. In five defects' cells, a cutoff of 600 eV or four k-points moved r²SCAN's shifts by at most 0.01 eV, or 2% of their mean size. Between gases, such shifts were within about 5% of those of PySCF with all electrons, though each metal had only two or three gases. No larger cell was tried, and no second code has repeated a film.", "lab_check": "Against hydroxyls' measured O 1s shifts in eight crystalline hydroxides and oxyhydroxides, r²SCAN's were 14% (0.16 eV) off on average, mostly too small, which passes our bar of 25%. LAK's and HSE06's were 12% off. In amorphous InGaZnO₄, ZnGa₂O₄ and ZnAl₂O₄, seven separations of O 1s from a metal's line, less the same in that metal's own oxide, were 92% (0.23 eV) off in r²SCAN, which misses that bar, though the sources themselves scatter by 0.1 to 0.3 eV. The shifts of metal–metal bonds in GaSe and InSe had the right sign and were 33% too small, but are too few for a test. No shift at a vacancy or a hydride was checked.", "series": "XPS shifts: single H atoms in oxygen vacancies in amorphous In–Ga–Zn oxide (In:Ga:Zn = 1:3:6)", "cell": {"name": "cell 4, site 108", "atoms_with_no_defect": "In7 Ga21 Zn42 O84", "side_Å": 12.47, "film's_density_g/cm³": 5.44}, "charge": "−1", "hydrogen_is": "H on metal", "metals_about_the_vacant_site_in_the_perfect_film": "InGa2Zn", "atoms_within_4_Å_of_the_defect_or_described_below,_by_their_numbers_in_this_cell,_xyz_in_Å": "the vacant site: 0.47 -0.76 -1.03; H 153: 0.00 0.00 0.00; Zn 37: -1.42 -0.54 -0.65; Ga 20: 1.11 -2.28 -1.43; Ga 12: 0.85 -0.18 -2.59; In 0: 1.47 1.14 0.46; Zn 32: -0.64 -0.45 2.23; O 124: -2.18 -0.50 1.11; O 122: 1.11 0.27 2.28; O 126: 0.88 1.58 -2.08; O 73: 0.28 -3.30 -0.03; O 97: 2.96 0.37 -0.71; O 139: 0.16 2.79 0.53; O 82: -2.03 0.88 -1.83; O 135: -2.03 -2.18 -1.65; Zn 35: -0.78 2.52 -1.47; O 147: -0.70 -0.57 -3.86; O 93: 0.30 -3.26 -2.82; O 103: 3.06 -2.46 -1.62; Ga 21: -1.15 -2.28 -3.32; O 114: 2.01 -0.47 -4.00; Zn 57: 3.95 -1.25 -0.26; Zn 68: -1.64 3.04 1.29; Zn 54: -1.50 -3.98 -0.92; O 123: -0.69 -2.17 3.14; Zn 64: -0.79 -3.38 1.79; Zn 62: 3.43 1.71 -2.07", "about_this_form": ["A wider search in r²SCAN has since found a lower form at this site and charge.", "Its H is bonded as at charge +1, and metals nearby trap the two further electrons. Except in Ga-rich films with no In, such forms nearly always lie over their site's form at +1 in HSE06, even with the Fermi level at the conduction edge."], "atoms": [{"line": "O 1s of atom 123", "is": "the most changed O within 4 Å", "neighbours_(and_how_many_O_each_metal_has)": "Zn at 1.82 Å (4 O), Ga at 1.82 Å (4 O), Zn at 1.94 Å (4 O)", "from_the_defect_Å": 3.88, "in_the_perfect_film": "Zn at 1.83 Å (4 O), Ga at 1.85 Å (4 O), Zn at 1.92 Å (4 O)", "moved_from_there_Å": 0.59, "initial-state_shift_in_r²SCAN_eV": -0.56, "of_which_the_change_from_the_perfect_film_eV": -0.45, "shift_with_the_hole_eV": {"r²SCAN": -0.37, "LAK": -0.37, "HSE06": -0.39}}, {"line": "Zn 2p of atom 37", "is": "the nearest metal to an H on metal", "neighbours": "O at 1.92, 1.95 and 2.02 Å; H at 1.65 Å; nearest metal Zn at 2.99 Å", "from_the_defect_Å": 1.65, "in_the_perfect_film": "O at 1.87, 1.97, 1.98 and 2.02 Å; nearest metal Ga at 3.02 Å", "moved_from_there_Å": 0.2, "initial-state_shift_in_r²SCAN_eV": 0.38, "of_which_the_change_from_the_perfect_film_eV": 0.27, "shift_with_the_hole_eV": {"r²SCAN": -0.01, "LAK": -0.05, "HSE06": -0.02}}, {"line": "Ga 2p of atom 20", "is": "a metal with a share of the trapped electrons", "neighbours": "O at 1.89, 1.92 and 1.97 Å; nearest metal Ga at 2.41 Å", "from_the_defect_Å": 1.69, "in_the_perfect_film": "O at 1.84, 1.87, 1.87 and 1.87 Å; nearest metal Ga at 3.02 Å", "moved_from_there_Å": 0.3, "s_electrons_gained_in_r²SCAN": 0.12, "initial-state_shift_in_r²SCAN_eV": 0.25, "of_which_the_change_from_the_perfect_film_eV": -0.18, "shift_with_the_hole_eV": {"r²SCAN": -0.2, "LAK": -0.22, "HSE06": -0.19}}, {"line": "Ga 2p of atom 12", "is": "a metal with a share of the trapped electrons", "neighbours": "O at 1.83, 1.86 and 2.04 Å; nearest metal Ga at 2.41 Å", "from_the_defect_Å": 1.7, "in_the_perfect_film": "O at 1.81, 1.82, 1.90 and 1.92 Å; nearest metal Zn at 2.83 Å", "moved_from_there_Å": 0.37, "s_electrons_gained_in_r²SCAN": 0.09, "initial-state_shift_in_r²SCAN_eV": -0.15, "of_which_the_change_from_the_perfect_film_eV": -0.27, "shift_with_the_hole_eV": {"r²SCAN": -0.62, "LAK": -0.66, "HSE06": -0.66}}], "other_atoms_within_4_Å": {"columns": "the atom (and its neighbours), its distance from the defect in Å, its initial-state shift in r²SCAN, and the change in that from the perfect film, in eV", "rows": ["In 0 (5 O and 1 H, was 6 O) 1.92 -0.04 -0.26", "Zn 32 (4 O) 2.37 -0.28 -0.08", "O 124 (GaZn2) 2.50 -0.32 -0.30", "O 122 (InZn2) 2.55 -0.83 -0.39", "O 126 (InGaZn2) 2.59 -0.38 -0.24", "O 73 (GaZn3) 2.73 0.52 -0.12", "O 97 (InZn2) 2.76 -0.46 0.15", "O 139 (InGaZn2) 2.85 0.38 -0.08", "O 82 (Zn4) 2.87 -0.05 -0.02", "O 135 (InGaZn2) 2.94 0.66 -0.10", "Zn 35 (5 O) 3.02 -0.48 -0.05", "O 147 (Ga2Zn2) 3.07 0.20 -0.11", "O 93 (Ga2Zn) 3.08 -0.31 -0.23", "O 103 (In2GaZn) 3.16 0.68 0.02", "Ga 21 (4 O) 3.19 0.15 -0.06", "O 114 (InGaZn) 3.36 -0.55 -0.26", "Zn 57 (4 O) 3.60 0.54 0.31", "Zn 68 (4 O) 3.69 -0.01 0.01", "Zn 54 (4 O) 3.77 0.32 -0.15", "Zn 64 (4 O) 3.90 0.12 -0.11", "Zn 62 (4 O) 3.99 -0.30 0.01"]}, "initial-state_shifts_in_r²SCAN_of_the_cell's_83_O": {"mean_change_from_the_perfect_film_of_the_13_within_4_Å_eV": -0.16, "greatest_eV": {"here": 0.85, "at_the_same_sites_in_the_perfect_film": 0.88}, "number_over_+0.8_eV": {"here": 1, "at_the_same_sites_in_the_perfect_film": 1}}, "rough_addition_to_the_shifts_beside_the_defect_if_it_were_alone,_with_no_background_or_free_carriers,_as_a_point_charge_in_the_film's_calculated_static_permittivity_eV": -0.23, "mean_seconds_for_one_hole_on_16_vCPUs,_with_the_last_two_starting_from_r²SCAN's_orbitals": {"the start in PBEsol": 284, "r²SCAN": 379, "LAK": 465, "HSE06": 2689}, "run_times": ["r²SCAN ground state, with core levels and field gradients, in VASP, 2 runs (154 atoms): 384 to 477 s each on 16 vCPUs (AMD EPYC, Intel Xeon).", "single points with a core hole in r²SCAN, then LAK, then HSE06, in VASP, 4 runs (154 atoms): 3,386 to 4,180 s each on 16 vCPUs (AMD EPYC).", "LAK ground state, with core levels and field gradients, in VASP (154 atoms): 688 s on 16 vCPUs (Intel Xeon).", "HSE06 ground state, with core levels and field gradients, in VASP (154 atoms): 3,703 s on 16 vCPUs (AMD EPYC)."]}